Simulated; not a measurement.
{"formula": "GdAl3C3", "space_group": "P6_3/mmc", "property": "relaxed structure and formation energy", "method": {"name": "r²SCAN", "program": "dft", "known_error": "On alloys and other crystals with few anions or none in our tests, it missed measured formation enthalpies by 0.05 eV per atom and volumes by 1.5% on average. Its competing phases and elements may have used one too. Put on one zero, their energies agreed within 0.13 meV per atom in nine of ten, but about one magnetic run in fifty ended in another state."}, "notes": ["A learned potential took the relaxation's first steps, and DFT finished it. No distortion of lower symmetry was looked for, except any that an order of spins or orbitals brings, so the crystal may be unstable against one.", "The hull is built from a list of measured and predicted phases of these elements, in the same method. Most of those were relaxed by a learned potential and then loosely by DFT, which in a few left the potential's cell as it was.", "The states at the Fermi level are averaged over about 0.1 eV.", "A label such as Al1 counts that element's sites, in the structure's order.", "Our list of phases has no other structure of this formula, so none was compared.", "r²SCAN can choose the wrong magnetic order in a metal."], "caution": "Some of these results are doubtful; see the notes after them.", "values": {"formation_energy_eV_per_atom": -0.382, "energy_above_hull_meV_per_atom": 0, "cohesive_energy_eV_per_atom": 5.76, "band_gap_eV": 0.0, "states_at_fermi_level_per_eV_per_atom": 0.02, "unenhanced_sommerfeld_coefficient_mJ_per_K2_per_mol_of_atoms": 0.05, "density_g_per_cm3": 5.13, "volume_Å3_per_atom": 12.68, "magnetic_order": "ferromagnetic", "kind_of_order_is_decided_in_this_method": false, "net_moment_μB_per_formula_unit": 7.0, "dimensions_of_bonding": 3, "is_polar": false, "nearest_neighbours_Å": {"Al–C": 1.98, "Gd–C": 2.58}, "neighbours": {"Gd": "6 C at 2.58 Å, 6 Al at 3.07 Å and 6 Gd at 3.43 Å [GdC₆ octahedron, angles 83 to 97°]", "Al1": "5 C (3 at 1.98 and 2 at 2.70 Å) [AlC₃ trigonal plane]", "Al2": "4 C (1 at 2.00 and 3 at 2.10 Å), 3 Al at 2.82 Å and 3 Gd at 3.07 Å [AlC₄ tetrahedron]", "C1": "5 Al (3 at 1.98 and 2 at 2.00 Å)", "C2": "4 Al (3 at 2.10 and 1 at 2.70 Å) and 3 Gd at 2.58 Å"}, "lowest_mixture_of_other_formulas": [{"formula": "Al4C3", "space_group": "R-3m", "share_of_atoms": 0.571, "formation_energy_eV_per_atom": -0.22, "structure_is_from": "the Materials Project"}, {"formula": "GdC2", "space_group": "Immm", "share_of_atoms": 0.276, "formation_energy_eV_per_atom": -0.339, "structure_is_from": "our own calculations"}, {"formula": "GdAl2", "space_group": "Fd-3m", "share_of_atoms": 0.153, "formation_energy_eV_per_atom": -0.568, "structure_is_from": "the Materials Project"}], "energy_above_that_mixture_meV_per_atom": -75}, "structure": {"cell": {"a": 3.433, "c": 17.386}, "sites": [["Gd", "2a", 0, 0, 0], ["Al", "2c", "1/3", "2/3", 0.25], ["Al", "4f", "1/3", "2/3", 0.635], ["C", "2d", "1/3", "2/3", 0.75], ["C", "4f", "1/3", "2/3", 0.0949]], "relaxed_in": "r²SCAN", "before_relaxation": {"source": "a calculated one from the Materials Project", "space_group": "P6_3/mmc", "cell": {"a": 3.43, "c": 17.38}, "sites": [["Gd", "2a", 0, 0, 0], ["Al", "2c", "1/3", "2/3", 0.25], ["Al", "4f", "1/3", "2/3", 0.635], ["C", "2d", "1/3", "2/3", 0.75], ["C", "4f", "1/3", "2/3", 0.095]]}}, "notes_on_the_results": {"notes": ["The formation energy is relative to ferromagnetic hcp Gd, fcc Al and graphite.", "The relaxed crystal is itself among the listed phases, one from the Materials Project, and the Materials Project or the COD lists a sample in its space group.", "The magnetic order is undecided, since the lowest states are too close to rank with confidence.", "It has no gap, as the valence and conduction bands overlap, by at least 0.38 eV."]}, "run_times": {"relaxation_and_ground_state": ["r²SCAN single point, 2 runs (14 atoms, spin-polarised): 8 s (98 k-points) and 12 s (432 k-points, light settings) on 4 vCPUs (AMD EPYC).", "r²SCAN single point, 12 runs (spin-polarised): from 7 s (14 atoms, 576 k-points, light settings) to 35 s (28 atoms, 392 k-points) on 16 vCPUs, summing to 3.5 min.", "r²SCAN relaxation (14 atoms, 363 k-points, spin-polarised, 5 steps): 8 s on 16 vCPUs (AMD EPYC).", "r²SCAN single point with band energies, 3 runs (14 atoms, 784 k-points, spin-polarised): from 10 s (bands at 8 k-points) to 21 s (bands at 364 k-points) on 16 vCPUs, summing to 48 s.", "Together these used 72 vCPU-minutes."]}}